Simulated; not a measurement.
{"formula": "PtSiSb", "space_group": "Pbca", "property": "point defect", "of": {"defect": "O on Sb's site"}, "method": {"name": "HSE06 supercell at one k-point, with the atoms held where r²SCAN left them after a search in PBEsol, and corrected for its size", "program": "VASP 6.6.1, with our DFT code for the band gap and the permittivities, our DFT code for the step to the valence-band top, and pydefect 0.10.1 for the correction", "known_error": "Twenty donors' levels were 0.13 eV from measured ones on average, but the eight deeper than 0.1 eV were 0.3 off and the worst 1.2. Any check of this hybrid's levels against measurement, here or in the notes, used r²SCAN's step from the supercell's highest filled level to the valence-band top. None was repeated with the hybrid's own step, which is used here. That step is calculated in our DFT code, and is taken to be the same in VASP."}, "notes": ["Charges from +1 to −3 were calculated, in a supercell of 96 atoms whose images lie 12.8 Å apart. There, at one mean-value k-point, away from Γ, VASP relaxed 21 defect structures with PBEsol, and then, with r²SCAN, the best at each charge that the defect held. A relaxation stops, often at its first step in the second functional, once it is predicted to gain under 4 meV more in the first or 8 meV in the second, and that gain is counted. One that runs out of steps may have up to 50 meV left. The size correction (after Kumagai and Oba) uses a static permittivity of 27 to 30 by axis, from our DFT code's perturbation theory with r²SCAN. That functional gives this crystal a direct gap of only 0.39 eV, so the permittivity is a rough one, from a coarse k-mesh that avoids the points of high symmetry.", "This method has missed carriers that trap themselves on low-spin Co in its oxides, so it may miss one on Pt here, and a level near a band edge may in truth be deeper.", "Only the nearest neighbours are listed, so longer bonds may be left out."], "caution": "Some of these results are doubtful; see the notes after them.", "structure": {"cell": {"a": 6.358, "b": 6.375, "c": 11.552}, "sites": [["Pt", "8c", 0.0114, 0.1188, 0.1064], ["Si", "8c", 0.1449, 0.7344, 0.5739], ["Sb", "8c", 0.1161, 0.0066, 0.3271]], "relaxed_in": "r²SCAN", "starting_structure": "a measured one from the Crystallography Open Database"}, "values": {"host_band_gap_eV": 0.38, "stable_charges": [0, -1], "transition_levels": [{"charges": "0/-1", "above_valence_band_eV": null, "below_conduction_band_eV": null}]}, "ground_state": {"method": "r²SCAN", "program": "our DFT code", "energy_above_hull_meV_per_atom": 0, "magnetic_order": "none"}, "notes_on_the_results": {"notes": ["VASP then ran HSE06 on four of the defect's structures and on the perfect cell, with the atoms held. Those are the states that were stable in r²SCAN or might become so, and the hybrid hasn't tested any other charge. The valence-band top is the perfect cell's highest level, moved by HSE06's own step from its k-point to the true top, and the gap of 0.4 eV is HSE06's by our DFT code. These values leave out spin–orbit coupling, which widens the ground state's gap by 0.02 eV. The step from the perfect cell's highest filled level to the valence-band top is 0.26 eV, by two HSE06 runs in our DFT code on r²SCAN's structures: the perfect supercell at its one k-point, and the crystal's own cell on a k-mesh. Having only one k-point shifts that level, usually downwards through the exact exchange, and counting the step from it cancels that error.", "A carrier that is widely spread in r²SCAN isn't shown to be localised in the hybrid. In so small a cell its exchange with itself and the size correction then make its level too deep, so that isn't settled. In our tests such acceptors came out 0.15 to 0.35 eV deeper than measured.", "As the Fermi level rises through the gap, the defect's charge goes from 0 to −1. (0/−1) isn't settled, and came out 0.16 eV above the valence-band top and 0.22 eV below the conduction-band bottom. No positive state was found to be stable in the gap (though the crossing (+1/0) lies only 0.45 eV inside the valence band).", "Counting from the valence-band top, the study from r²SCAN's energies, in the same gap, has (0/−1) at 0.07 eV.", "At a charge of 0, with one unpaired electron, it has 2 Si at 1.70 to 1.77 Å, where Sb had 1 Si at 2.61 Å and 3 Pt at 2.72 Å (of which 3 Pt are now 2.92 to 3.74 Å away), and lies 1.1 Å off the site, and one Si atom has moved 1.0 Å towards the defect's site. At a charge of −1, it has 2 Si at 1.70 to 1.77 Å, where Sb had 1 Si at 2.61 Å and 3 Pt at 2.72 Å (of which 3 Pt are now 2.92 to 3.72 Å away), and lies 1.1 Å off the site, and one Si atom has moved 1.0 Å towards the defect's site.", "The remaining notes are on the crystal's structure and ground state.", "The ground state's band edges weren't searched for again with spin–orbit coupling, so its gap with that may be too wide.", "Without spin–orbit coupling, a narrow gap in r²SCAN of a compound of Sb, Te, Hg or Tl can be too wide as well as too narrow."]}, "run_times": {"this_property": ["Our DFT code, r²SCAN single point (24 atoms, 18 k-points): 10 s on 4 vCPUs (AMD EPYC).", "Our DFT code, HSE06 single point with band energies, 3 runs (24 atoms, 54 k-points): from 5.7 min (bands at 14 k-points) to 9.5 min (bands at 15 k-points) on 32 vCPUs (AMD EPYC), summing to 22 min.", "Our DFT code, r²SCAN single point with band energies (24 atoms, 75 k-points, bands at 4 k-points): 38 s on 4 vCPUs (AMD EPYC).", "Our DFT code, r²SCAN DFPT permittivity and Born charges with their ground state (24 atoms, 18 k-points): 25 min on 4 vCPUs (AMD EPYC).", "Our DFT code, r²SCAN DFPT Γ-point phonons with their ground state (24 atoms, 18 k-points): 31 min on 16 vCPUs (AMD EPYC).", "pydefect, finite-size charge corrections, 25 runs: 2 to 4 s each on 4 vCPUs, summing to 65 s.", "Our DFT code, HSE06 single point of the perfect supercell for the step to the valence-band top (96 atoms, 1 k-point): 72 s on 16 vCPUs (Intel Xeon).", "Our DFT code, HSE06 single point with band edges for the step to the valence-band top (24 atoms, 48 k-points): 58 s on 16 vCPUs (Intel Xeon).", "Its runs, timed or not, include those on the perfect crystal, and the semilocal search for the defect's structures."]}}